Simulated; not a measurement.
{"formula": "C12H13IN2O4", "space_group": "P2_1", "property": "spin–orbit splittings at the band edges", "method": {"name": "r²SCAN with spin–orbit coupling", "program": "dft", "known_error": "In our tests on 11 semiconductors with no atom heavier than tellurium, r²SCAN's split-off energies were typically 5% under the measured ones (in Carrier and Wei, arXiv:cond-mat/0403409), while its gaps are usually too narrow, and its spin splittings have had only one test against measurement (Sakano et al., arXiv:1205.3005)."}, "notes": ["The bands, and so the gap, were made self-consistent with spin–orbit coupling, with no atom moved.", "Coordinates of k are in the reciprocal axes of the conventional cell.", "The remaining notes are on the crystal's structure and ground state.", "In a crystal of molecules, the gap in r²SCAN+rVV10 was typically 35 to 45% narrower than by G₀W₀ in our tests."], "structure": {"cell": {"a": 4.416, "b": 17.842, "c": 8.278, "beta": 93.54}, "sites": [["C", "2a", 0.0294, 0, 0.0726], ["C", "2a", 0.0706, 0.3759, 0.472], ["C", "2a", 0.084, 0.0697, 0.1489], ["C", "2a", 0.0651, 0.6338, 0.9113], ["C", "2a", 0.1004, 0.2755, 0.6552], ["C", "2a", 0.1166, 0.7369, 0.4348], ["C", "2a", 0.1757, 0.4962, 0.0626], ["C", "2a", 0.1477, 0.8405, 0.6237], ["C", "2a", 0.2029, 0.9322, 0.1275], ["C", "2a", 0.2512, 0.7685, 0.579], ["C", "2a", 0.2685, 0.6292, 0.0449], ["C", "2a", 0.3223, 0.5601, 0.1199], ["H", "2a", 0.0181, 0.6872, 0.8534], ["H", "2a", 0.158, 0.4308, 0.444], ["H", "2a", 0.1718, 0.3243, 0.0066], ["H", "2a", 0.2114, 0.4425, 0.1219], ["H", "2a", 0.2063, 0.2544, 0.7676], ["H", "2a", 0.1845, 0.6818, 0.3961], ["H", "2a", 0.2391, 0.8672, 0.7338], ["H", "2a", 0.3589, 0.3734, 0.6767], ["H", "2a", 0.3698, 0.0239, 0.2924], ["H", "2a", 0.3845, 0.6795, 0.0887], ["H", "2a", 0.5235, 0.3223, -0.0101], ["H", "2a", 0.4537, 0.2554, 0.2223], ["H", "2a", 0.4776, 0.1793, 0.355], ["O", "2a", 0.1636, 0.8718, 0.051], ["O", "2a", 0.2818, 0.0761, 0.2782], ["O", "2a", 0.3523, 0.293, 0.0274], ["O", "2a", 0.3912, 0.9396, 0.2497], ["N", "2a", 0.192, 0.3439, 0.6088], ["N", "2a", 0.4669, 0.733, 0.6687], ["I", "2a", 0.4028, 0.0557, 0.6638]], "relaxed_in": "r²SCAN+rVV10", "starting_structure": "a measured one from the Crystallography Open Database"}, "values": {"r²SCAN_gap_without_the_coupling_eV": 2.81, "r²SCAN_gap_with_the_coupling_eV": 2.79, "valence_top_at": "zone-boundary point k = (0.5, 0, 0)", "conduction_bottom_at": "Γ", "valence_spin_splitting_meV": 0, "valence_spin_splitting_coefficient_α_eV_Å": "under 0.05", "conduction_spin_splitting_meV": 0}, "ground_state": {"method": "r²SCAN+rVV10", "program": "dft", "energy_above_hull_meV_per_atom": 196, "magnetic_order": "none"}, "notes_on_the_results": {"notes": ["Without the coupling, neither edge is a threefold level that lies clear of the other bands, so no split-off energy is given.", "Spins at the valence edge: the band's two branches lie within 1 meV of each other. Near the zone-boundary point k = (0.5, 0, 0) they have no splitting that is linear in k, or one with a coefficient under 0.05 eV Å. The fit gives about 0.030, which is too small to be resolved here.", "Spins at the conduction edge: the band's two branches lie within 1 meV of each other. At Γ the level is fourfold, or nearly, so no one linear coefficient describes it."]}, "run_times": {"this_property": ["r²SCAN single point, 2 runs (64 atoms): 18 s (18 k-points) and 37 s (72 k-points) on 16 vCPUs (Intel Xeon).", "r²SCAN single point with band energies, 2 runs (64 atoms, 18 k-points): 37 s (bands at 51 k-points) and 77 s (bands at 44 k-points) on 16 vCPUs (Intel Xeon).", "r²SCAN+SOC single point with band energies (64 atoms, 18 k-points, with a search for the band edges over many further k-points): 6.4 min on 16 vCPUs (Intel Xeon).", "Together these used 2.5 vCPU-hours."]}}